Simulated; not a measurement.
{"formula": "URhSn", "space_group": "P-62m", "property": "relaxed structure and formation energy", "method": {"name": "r²SCAN", "program": "dft", "known_error": "On compounds of Pa to Cm in our tests, with or without rVV10, it missed over 50 measured formation enthalpies by 0.07 to 0.08 eV per atom and 147 volumes by 2.2% on average."}, "notes": ["A learned potential took the relaxation's first steps, and DFT finished it. No distortion of lower symmetry was looked for, except any that an order of spins or orbitals brings, so the crystal may be unstable against one.", "The values with spin–orbit coupling rest on a further run, with no atom moved and the spins started along c. All the others leave it out. With Pa to Cm we haven't tested the coupling's effect on the formation energy, which can differ much between functionals.", "The hull is built from a list of measured and predicted phases of these elements, in the same method. Most of those were relaxed by a learned potential and then loosely by DFT, which in a few left the potential's cell as it was.", "In our tests the cohesive energies of 22 transition metals missed by 0.4 eV per atom on average, and a compound carries its elements' errors in proportion.", "In our tests the cohesive energies of Th to Cm missed by up to 1 eV per atom.", "The states at the Fermi level are averaged over about 0.1 eV.", "A label such as Rh1 counts that element's sites, in the structure's order.", "The formation energy is relative to α-U, fcc Rh and grey Sn.", "r²SCAN puts grey tin, the reference for Sn, about 0.1 eV per atom too far below white tin, the metal (against the real difference in Mehl et al., arXiv:2010.07168). So a metal's formation energy can be about 0.1 eV too high for each Sn atom, as our fit to measured intermetallics also finds, with a wide scatter. That changes its energy above the hull only where elemental Sn is a competing phase.", "A partly filled 5f shell has several states in r²SCAN, and a calculation can end in one that is up to 0.1 eV per atom above the lowest, with another gap and another ranking of the magnetic orders. In our tests, r²SCAN's volumes for metals with moments on uranium ran from 4% too small to 7% too large.", "The moments on uranium are the spins alone, without the orbital moment, which opposes the spin and is usually as large or larger. The real moments on uranium, and their order, may be quite different, and in many such metals they vanish.", "Uranium has no stable isotope, so this crystal is radioactive.", "DFT can miss strong correlation in the 5f bands of uranium, so the real states at the Fermi level may be quite different.", "r²SCAN can give a metal moments that are too large, or that the real one lacks, and can choose the wrong order."], "caution": "Some of these results are doubtful; see the notes after them.", "structure": {"cell": {"a": 7.388, "c": 4.072}, "sites": [["U", "3f", 0.4153, 0, 0], ["Rh", "1a", 0, 0, 0], ["Rh", "2d", "1/3", "2/3", 0.5], ["Sn", "3g", 0.7487, 0, 0.5]], "relaxed_in": "r²SCAN", "before_relaxation": {"source": "a calculated one from the Materials Project", "space_group": "P-62m", "cell": {"a": 7.39, "c": 4.057}, "sites": [["U", "3f", 0.4248, 0, 0], ["Rh", "1a", 0, 0, 0], ["Rh", "2d", "1/3", "2/3", 0.5], ["Sn", "3g", 0.7517, 0, 0.5]]}}, "values": {"formation_energy_eV_per_atom": -0.65, "energy_above_hull_meV_per_atom": 0, "cohesive_energy_eV_per_atom": 5.37, "band_gap_eV": 0.0, "states_at_fermi_level_per_eV_per_atom": 0.83, "unenhanced_sommerfeld_coefficient_mJ_per_K2_per_mol_of_atoms": 1.95, "density_g_per_cm3": 11.89, "volume_Å3_per_atom": 21.39, "magnetic_order": "antiferromagnetic", "kind_of_order_is_decided_in_this_method": false, "net_moment_μB_per_formula_unit": 0.0, "formation_energy_with_spin_orbit_eV_per_atom": -0.658, "band_gap_with_spin_orbit_eV": 0.0, "states_at_fermi_level_with_spin_orbit_per_eV_per_atom": 0.96, "dimensions_of_bonding": 3, "is_polar": false, "nearest_neighbours_Å": {"Rh–Sn": 2.76, "U–Rh": 3.01}, "neighbours": {"U": "5 Rh (4 at 3.01 and 1 at 3.07 Å) and 6 Sn (2 at 3.20 and 4 at 3.36 Å)", "Rh1": "6 Sn at 2.76 Å and 3 U at 3.07 Å", "Rh2": "3 Sn at 2.82 Å and 6 U at 3.01 Å", "Sn": "4 Rh (2 at 2.76 and 2 at 2.82 Å), 6 U (2 at 3.20 and 4 at 3.36 Å) and 2 Sn at 3.22 Å"}, "shortest_distances_of_other_pairs_Å": {"U–U": 3.85}, "lowest_mixture_of_other_formulas": [{"formula": "U2Rh2Sn", "space_group": "P4/mbm", "share_of_atoms": 0.606, "formation_energy_eV_per_atom": -0.624, "structure_is_from": "the Materials Project"}, {"formula": "U2Rh3Sn5", "space_group": "Cmc2_1", "share_of_atoms": 0.303, "formation_energy_eV_per_atom": -0.549, "structure_is_from": "Alexandria"}, {"formula": "USn2", "space_group": "Cmmm", "share_of_atoms": 0.091, "formation_energy_eV_per_atom": -0.304, "structure_is_by_analogy": true}], "energy_above_that_mixture_meV_per_atom": -78}, "measured": ["The measured magnetic order is ferromagnetic, at low temperature (quoted by Lovesey and Khalyavin, arXiv:2609.14429, 2026).", "The measured ordered moment of its U atoms is 2.1 μB, by neutron scattering (quoted by Maurya et al., arXiv:2103.07511, 2021). In U the orbital moment opposes the spin and is often the larger, so the measured moment can't be compared with a calculated spin, and any nearness of the two is chance.", "The measured Curie temperature is about 16 K (quoted by Lovesey and Khalyavin, arXiv:2609.14429, 2026).", "The measured direction of the moments is along c, by Mössbauer spectroscopy (from a paper on the web site osti.gov).", "A real order can be non-collinear, or repeat over a longer distance than any of the few arrangements that are calculated.", "An ordered moment that is measured by neutrons includes the orbital part, and in an antiferromagnet is lowered by zero-point fluctuations of the spins, while a calculated one is the spin within a sphere."], "notes_on_the_results": {"notes": ["Learned potentials relaxed some other structures of this formula and put them higher, and DFT didn't calculate them, so one may still be lower. The nearest is in space group Pnma, and is estimated to lie about 45 meV per atom higher.", "The relaxed crystal is itself among the listed phases, one from the Materials Project, and the Materials Project or the COD lists a sample in its space group.", "The magnetic order is undecided, since the lowest states are too close to rank with confidence.", "In its magnetic order, a distortion strains the crystal by up to 0.2%, which is averaged out in the structure that is given."]}, "run_times": {"relaxation_and_ground_state": ["r²SCAN single point, 8 runs (9 atoms): from 29 s (54 k-points, spin-polarised) to 4.0 min (576 k-points, spin-polarised) on 4 vCPUs (AMD EPYC), summing to 17 min.", "r²SCAN single point, 9 runs (spin-polarised): from 65 s (18 atoms, 135 k-points, light settings) to 3.6 min (18 atoms, 288 k-points) on 16 vCPUs, summing to 21 min.", "r²SCAN relaxation, 2 runs (spin-polarised): 1.7 min (9 atoms, 250 k-points, 6 steps) and 6.9 min (18 atoms, 288 k-points, 4 steps) on 16 vCPUs (AMD EPYC).", "r²SCAN single point with band energies (18 atoms, 288 k-points, bands at 102 k-points, spin-polarised): 7.8 min on 16 vCPUs (AMD EPYC).", "r²SCAN single point with density of states (18 atoms, 48 k-points, 384-point k-mesh for the density of states, spin-polarised): 1.7 min on 16 vCPUs (AMD EPYC).", "r²SCAN+SOC single point with density of states (18 atoms, 48 k-points, 384-point k-mesh for the density of states): 26 min on 16 vCPUs (AMD EPYC).", "Together these used 18 vCPU-hours."]}}